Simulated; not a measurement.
{"formula": "PbWO4", "space_group": "P2_1/c", "property": "lattice thermal conductivity", "of": {"temperature_K": 600}, "method": {"name": "the phonons' Boltzmann equation with three-phonon, four-phonon and isotope scattering, and wave-like tunnelling between branches, on forces from r²SCAN", "program": "The DFT code, phono3py 4.13 and FourPhonon 1.3, with our own scripts for the force constants", "known_error": "In our test of r²SCAN near 300 K on 7 crystals with such strongly damped phonons, it was typically a factor of 1.4 from the measured value, and mostly too low."}, "notes": ["The conductivity is a mean over directions, for the perfect lattice as it is at 0 K, whether or not that survives to this temperature.", "The force constants were fitted to the forces in 70 randomly displaced supercells, with Born charges found by perturbation theory with r²SCAN.", "The strongest bonds set the cubic forces' share, which says little of a loosely held atom.", "The carriers' medians are weighted by the heat that each mode carries, and that of the free path needn't be the product of the other two. These medians follow whichever modes still carry the heat, so more scattering can raise them.", "Branches are counted from the lowest at each wavevector.", "The phonons' mesh has 243 wavevectors, and a listed mode's share of the heat is that of all its equivalent wavevectors together. The modes nearest Γ also stand for the longer waves that the mesh misses, so their shares, and those of the lowest frequencies, depend on the mesh. The four-phonon rates are sampled at random, so the lifetime and share of a mode that is scattered mostly that way can be far off.", "Tunnelling between branches is in the conductivity, and is left out of the shares of the heat and of the medians.", "Wavevectors q are in the reciprocal axes of the conventional cell.", "The vibrations are calculated without spin–orbit coupling, which can shift them with such heavy atoms.", "The remaining notes are on the crystal's structure and ground state.", "In a wide-gap oxide of Ti, V, Nb, Ta, Mo or W, the gap in r²SCAN is typically 0 to 15% below the measured edge of absorption, by our tests.", "With spin–orbit coupling a gap in r²SCAN is usually too narrow, so it needn't be nearer the real one than the gap without."], "caution": "Some of these results are doubtful; see the notes after them.", "structure": {"cell": {"a": 5.628, "b": 4.973, "c": 13.663, "beta": 107.93}, "sites": [["Pb", "4e", 0.1742, 0.1951, 0.1507], ["W", "4e", 0.3835, 0.2486, 0.4229], ["O", "4e", 0.0889, 0.1135, 0.353], ["O", "4e", 0.2722, 0.5416, 0.4829], ["O", "4e", 0.396, 0.0566, 0.5621], ["O", "4e", 0.4556, 0.1083, 0.814]], "relaxed_in": "r²SCAN", "starting_structure": "a measured one from the Crystallography Open Database"}, "values": {"conductivity_W_per_m_K": 0.9, "conductivity_by_axis_W_per_m_K": {"a": 0.86, "b": 1.1, "c": 0.73}, "isotopically_pure_conductivity_W_per_m_K": 0.9, "conductivity_in_100_nm_grains_W_per_m_K": 0.87, "conductivity_by_axis_within_one_100_nm_grain_W_per_m_K": {"a": 0.83, "b": 1.1, "c": 0.7}, "frequency_below_which_heat_is_carried_in_100_nm_grains_cm-1": {"50%": 42, "90%": 596}, "percent_of_heat_by_the_lowest_three_branches_in_100_nm_grains": 48, "lattice_thermal_diffusivity_mm2_per_s": 0.36, "isochoric_heat_capacity_MJ_per_m3_K": 2.53, "heat_carriers": {"median_free_path_nm": 3.2, "median_speed_km_per_s": 1.6, "median_lifetime_ps": 2.6, "percent_of_heat_capacity_that_carries_half_the_heat": 1.8}, "frequency_below_which_heat_is_carried_cm-1": {"50%": 39, "90%": 456}, "percent_of_heat_by_frequency_cm-1": {"0 to 100": 72, "100 to 200": 6, "200 to 300": 4, "300 to 400": 5, "400 to 500": 3, "500 to 600": 1, "600 to 700": 3, "700 to 800": 6, "over 800": 1}, "percent_of_heat_by_branch": {"1": 21, "2": 18, "3": 12, "4": 5, "5": 4, "6": 2, "7 to 72": 37}, "modes_that_carry_the_most_heat": [{"branch": 3, "at": "q = (0, 1/9, 0)", "equivalent_wavevectors": 2, "frequency_cm-1": 25, "speed_km_per_s": 2.9, "lifetime_ps": 10, "percent_of_heat": 3.1}, {"branch": 3, "at": "q = (1/9, 0, −1/3)", "equivalent_wavevectors": 2, "frequency_cm-1": 26, "speed_km_per_s": 2.8, "lifetime_ps": 7.6, "percent_of_heat": 2.4}, {"branch": 1, "at": "q = (0, 1/9, 0)", "equivalent_wavevectors": 2, "frequency_cm-1": 14, "speed_km_per_s": 1.8, "lifetime_ps": 19, "percent_of_heat": 2.3}, {"branch": 2, "at": "q = (1/9, 1/9, 0)", "equivalent_wavevectors": 4, "frequency_cm-1": 17, "speed_km_per_s": 1.6, "lifetime_ps": 13, "percent_of_heat": 2.1}, {"branch": 1, "at": "q = (1/9, 0, 0)", "equivalent_wavevectors": 2, "frequency_cm-1": 8, "speed_km_per_s": 1.9, "lifetime_ps": 16, "percent_of_heat": 1.8}, {"branch": 2, "at": "q = (0, 0, 1/3)", "equivalent_wavevectors": 2, "frequency_cm-1": 16, "speed_km_per_s": 1.6, "lifetime_ps": 16, "percent_of_heat": 1.8}, {"branch": 1, "at": "q = (1/9, 1/9, −1/3)", "equivalent_wavevectors": 4, "frequency_cm-1": 19, "speed_km_per_s": 1.6, "lifetime_ps": 9.4, "percent_of_heat": 1.6}, {"branch": 1, "at": "q = (1/9, 1/9, 0)", "equivalent_wavevectors": 4, "frequency_cm-1": 15, "speed_km_per_s": 1.6, "lifetime_ps": 9.9, "percent_of_heat": 1.5}], "heat_capacity_weighted_anharmonic_linewidth_percent_of_frequency": 7.9, "cubic_forces_at_classical_thermal_displacements_percent_of_harmonic": 20, "four_phonon_percent_of_heat_carrying_phonons_scattering": 21, "tunnelling_percent_of_conductivity": 48}, "ground_state": {"method": "r²SCAN", "program": "dft", "energy_above_hull_meV_per_atom": 0, "magnetic_order": "none"}, "notes_on_the_results": {"notes": ["The conductivity would be 16% higher without four-phonon scattering, and unchanged in the relaxation-time approximation.", "Our own correction for the longest sound waves, which phono3py's mesh samples poorly, gives 6% of the conductivity.", "The grains' walls are taken to scatter every phonon. The conductivity in grains includes 0.43 W/(m K) of tunnelling, which was calculated again with the walls' scattering added to the modes' widths. The values by axis within one grain include tunnelling.", "Tunnelling isn't calculated again for the mean values without four-phonon scattering and with one isotope of each element, but is held at 0.43 W/(m K).", "By the fitted force constants, the lowest optical mode at Γ is 31 cm⁻¹, moving the atoms mostly along a, with 44% of its kinetic energy on W, 43% on Pb and 13% on O; and the lowest mode of the waves that double the cell, at q = (0, 0, 1/2), is 17 cm⁻¹, moving the atoms mostly along a, with 47% of its kinetic energy on Pb, 39% on W and 14% on O. Under 40 cm⁻¹ the fit can be off by tens of cm⁻¹, and can hide a weak instability. A mode can be low because its atoms are heavy, so these shares needn't show which atom is held most loosely.", "At 600 K its phonons are strongly damped. Heat then also shifts their frequencies, which is left out, and can change the value by a third or more.", "A separate calculation of its harmonic spectrum, by frozen waves, found no imaginary mode at its own wavevectors."]}, "run_times": {"this_property": ["Drawing of randomly displaced supercells: 3 s on 4 vCPUs (AMD EPYC).", "r²SCAN single point, 70 runs: from 10 s (72 atoms, 4 k-points) to 33 s (120 atoms, 6 k-points) on 16 vCPUs (AMD EPYC), summing to 19 min.", "r²SCAN single point, 4 runs (72 atoms, 3 k-points): 27 to 29 s each on 4 vCPUs (AMD EPYC), summing to 1.9 min.", "r²SCAN DFPT permittivity and Born charges with their ground state (24 atoms, 24 k-points, further k-points of its own for the field's response): 55 s on 4 vCPUs (Intel Xeon 6975P-C).", "phono3py and FourPhonon, phonon Boltzmann transport with three-phonon scattering and randomly sampled four-phonon processes, after a fit of force constants to given forces (24 atoms, 243 three-phonon q-points): 7.3 min on 16 vCPUs (AMD EPYC).", "Together these used 7.1 vCPU-hours."]}}